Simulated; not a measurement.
{"formula": "Zr3PtS", "space_group": "Cmcm", "property": "relaxed structure and formation energy", "method": {"name": "r²SCAN", "program": "dft", "known_error": "On compounds other than oxides and halides in our tests, it missed measured formation enthalpies by 0.06 eV per atom and volumes by 1.6% on average. Its competing phases and elements may have used any of our builds. Put on one zero, their energies agreed within 0.13 meV per atom in nine of ten, but about one magnetic run in fifty ended in another state."}, "notes": ["A learned potential took the relaxation's first steps, and DFT finished it. No distortion of lower symmetry was looked for, except any that an order of spins or orbitals brings, so the crystal may be unstable against one.", "The values with spin–orbit coupling rest on a further run, with no atom moved. All the others leave it out.", "The hull is built from a list of measured and predicted phases of these elements, in the same method. Most of those were relaxed by a learned potential and then loosely by DFT, which in a few left the potential's cell as it was.", "In our tests the cohesive energies of 22 transition metals missed by 0.4 eV per atom on average, and a compound carries its elements' errors in proportion.", "The states at the Fermi level are averaged over about 0.1 eV.", "A label such as Zr1 counts that element's sites, in the structure's order.", "Our list of phases has no other structure of this formula, so none was compared."], "structure": {"cell": {"a": 3.595, "b": 11.687, "c": 9.427}, "sites": [["Zr", "4c", 0, 0.0701, 0.25], ["Zr", "8f", 0, 0.3536, 0.0673], ["Pt", "4c", 0, 0.7472, 0.25], ["S", "4a", 0, 0, 0]], "relaxed_in": "r²SCAN", "before_relaxation": {"source": "a calculated one from the Open Quantum Materials Database", "space_group": "Cmcm", "cell": {"a": 3.62, "b": 11.658, "c": 9.462}, "sites": [["Zr", "4c", 0, 0.0691, 0.25], ["Zr", "8f", 0, 0.3537, 0.0656], ["Pt", "4c", 0, 0.748, 0.25], ["S", "4a", 0, 0, 0]]}}, "values": {"formation_energy_eV_per_atom": -1.241, "energy_above_hull_meV_per_atom": 0, "cohesive_energy_eV_per_atom": 6.38, "band_gap_eV": 0.0, "states_at_fermi_level_per_eV_per_atom": 0.73, "unenhanced_sommerfeld_coefficient_mJ_per_K2_per_mol_of_atoms": 1.71, "density_g_per_cm3": 8.4, "volume_Å3_per_atom": 19.81, "magnetic_order": "none", "formation_energy_with_spin_orbit_eV_per_atom": -1.242, "band_gap_with_spin_orbit_eV": 0.0, "states_at_fermi_level_with_spin_orbit_per_eV_per_atom": 0.72, "dimensions_of_bonding": 3, "is_polar": false, "nearest_neighbours_Å": {"Zr–S": 2.5, "Zr–Pt": 2.74}, "neighbours": {"Zr1": "2 S at 2.50 Å, 2 Pt at 2.74 Å and 12 Zr (4 at 3.55, 6 at 3.60 and 2 at 3.73 Å)", "Zr2": "2 S at 2.56 Å, 3 Pt (2 at 2.78 and 1 at 3.21 Å) and 11 Zr at 3.27 to 3.73 Å", "Pt": "8 Zr (2 at 2.74, 4 at 2.78 and 2 at 3.21 Å)", "S": "6 Zr (2 at 2.50 and 4 at 2.56 Å) [SZr₆ octahedron]"}, "shortest_distances_of_other_pairs_Å": {"Pt–Pt": 3.6}, "lowest_mixture_of_other_formulas": [{"formula": "Zr2Pt", "space_group": "I4/mcm", "share_of_atoms": 0.6, "formation_energy_eV_per_atom": -0.825, "structure_is_by_analogy": true}, {"formula": "ZrS", "space_group": "P-6m2", "share_of_atoms": 0.4, "formation_energy_eV_per_atom": -1.859, "structure_is_by_analogy": true}], "energy_above_that_mixture_meV_per_atom": -2}, "notes_on_the_results": {"notes": ["The formation energy is relative to ω-Zr (lower in r²SCAN than its usual form), fcc Pt and orthorhombic S₈.", "The relaxed crystal is itself among the listed phases, one from OQMD.", "No lower state came from starting with parallel or opposed spins."]}, "run_times": {"relaxation_and_ground_state": ["The learned potential PET-MAD, first guess at the structure, which DFT may not use (10 atoms): 12 s on 4 vCPUs (AMD EPYC).", "r²SCAN single point, 9 runs (10 atoms): from 11 s (160 k-points, light settings) to 33 s (160 k-points, spin-polarised, light settings) on 4 vCPUs (AMD EPYC), summing to 3.3 min.", "r²SCAN single point, 3 runs (spin-polarised, light settings): from 16 s (10 atoms, 160 k-points) to 18 s (20 atoms, 80 k-points) on 16 vCPUs (AMD EPYC), summing to 51 s.", "r²SCAN relaxation (10 atoms, 192 k-points, 6 steps): 11 s on 16 vCPUs (AMD EPYC).", "r²SCAN single point with band energies (10 atoms, 288 k-points, bands at 209 k-points): 13 s on 16 vCPUs (AMD EPYC).", "r²SCAN single point with density of states (10 atoms, 96 k-points, 768-point k-mesh for the density of states): 10 s on 16 vCPUs (AMD EPYC).", "r²SCAN+SOC single point with density of states (10 atoms, 96 k-points, 768-point k-mesh for the density of states): 26 s on 16 vCPUs (AMD EPYC).", "Together these used 44 vCPU-minutes."]}}